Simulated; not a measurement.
{"formula": "Sr2CaMoO6", "space_group": "P2_1/c", "property": "point defect", "of": {"defect": "La on Ca's site"}, "method": {"name": "HSE06 supercell at one k-point, with the atoms held where r²SCAN left them after a search in PBEsol, and corrected for its size", "program": "VASP 6.6.1, with our DFT code for the band gap and the permittivities, and pydefect 0.10.1 for the correction", "known_error": "Twenty donors' levels were 0.13 eV from measured ones on average, but the eight deeper than 0.1 eV were 0.3 off and the worst 1.2."}, "notes": ["Charges from +2 to −1 were calculated, in a supercell of 80 atoms whose images lie 11.5 Å apart. There, at one mean-value k-point, away from Γ, VASP relaxed twelve defect structures with PBEsol, and then, with r²SCAN, the best at each charge that the defect held. A relaxation stops, often at its first step in the second functional, once it is predicted to gain under 4 meV more in the first or 8 meV in the second, and that gain is counted. One that runs out of steps may have up to 50 meV left. The size correction (after Kumagai and Oba) uses a static permittivity of 21 to 25 by axis.", "Only the nearest neighbours are listed, so longer bonds may be left out.", "The remaining notes are on the crystal's structure and ground state.", "The gap in r²SCAN is typically 20 to 30% too narrow, by our tests."], "caution": "Some of these results are doubtful; see the notes after them.", "structure": {"cell": {"a": 5.749, "b": 5.871, "c": 9.979, "beta": 124.98}, "sites": [["Sr", "4e", 0.2583, 0.044, 0.7486], ["Ca", "2a", 0, 0, 0], ["Mo", "2d", 0.5, 0, 0.5], ["O", "4e", 0.191, 0.0268, 0.2733], ["O", "4e", 0.2714, 0.687, 0.04], ["O", "4e", 0.3644, 0.2322, 0.0475]], "relaxed_in": "r²SCAN", "starting_structure": "a measured one from the Crystallography Open Database"}, "values": {"host_band_gap_eV": 3.78, "stable_charges": [2, 1, 0], "further_charges_may_be_stable": true, "transition_levels": [{"charges": "+2/+1", "above_valence_band_eV": 0.78, "below_conduction_band_eV": 3.0}, {"charges": "+1/0", "above_valence_band_eV": null, "below_conduction_band_eV": null}]}, "ground_state": {"method": "r²SCAN", "program": "our DFT code", "energy_above_hull_meV_per_atom": 0, "magnetic_order": "none"}, "notes_on_the_results": {"notes": ["VASP then ran HSE06 on three of the defect's structures and on the perfect cell, with the atoms held. Those are the states that were stable in r²SCAN or might become so, with any other spin that lay lowest in PBEsol but that neither of the two could hold, and the hybrid hasn't tested any other charge. The valence-band top is the perfect cell's highest level, moved by r²SCAN's step from its k-point to the true top, and the gap of 3.8 eV is HSE06's by our DFT code.", "As the Fermi level rises through the gap, the defect's charge goes from +2 to +1, then 0. (+2/+1) lies 0.78 eV above the valence-band top and 3.00 eV below the conduction-band bottom. (+1/0) isn't settled: at a charge of 0, the study in r²SCAN, with self-interaction taken out, traps its electron, and the hybrid binds it less than that study does, and by under 0.6 eV if at all, on a structure from that study. It isn't known whether the defect can turn negative.", "Counting from the valence-band top, the study from r²SCAN's energies, in the same gap, has (+2/+1) at 0.82 eV; (+1/0) at 3.25 eV. That study's energy at a charge of 0 isn't plain r²SCAN's, whose self-interaction tends to spread a carrier. The trapped electron's energy is taken from its orbital, as calculated in the same structure without that carrier.", "At a charge of +1, it has 6 O at 2.35 Å, where Ca had 6 O at 2.30 Å. At a charge of +2, with one unpaired electron and 87% of the atoms' spin on two O, it has 6 O at 2.30 to 2.43 Å, where Ca had 6 O at 2.30 Å.", "With self-interaction taken out, the study in r²SCAN traps an electron 0.53 eV from the conduction-band bottom, at a charge of 0. Methods can differ by half an eV or more on such a carrier, even on one structure.", "Where La has a partly filled d or f shell, its levels are less sure, since its structures and spins come from semilocal functionals, and a hybrid too can misplace such a shell. At a charge of −1 the extra electrons spread widely from each of the search's usual starting structures that settled in PBEsol, whose conduction band lies too low. So four distorted starting structures were relaxed again at a k-point where that band lies 0.11 eV higher. None gave a settled structure with those electrons localised in the gap. A DX centre isn't ruled out.", "These further numbers aren't settled. A state at a charge of 0 isn't counted, since a carrier is bound less than in r²SCAN with its self-interaction taken out. If it is counted, then by HSE06's own states, at +2, +1 and 0, (+1/0) lies 0.19 eV below the conduction-band bottom.", "No starting structure put a second electron into the first one's distortion, so a state with two may lie lower than any here, which would deepen its level or add one.", "In the study in r²SCAN, the last hole at a charge of +2 is bound hardly more deeply, if at all, than one that traps itself in the perfect crystal, which gains 0.89 eV with its self-interaction avoided. So it may belong or pass to the host, and that charge may not be stable. In such a compound of Mo, HSE06's gap may be too wide as well as too narrow, and the levels' depths err with it."]}, "run_times": {"this_property": ["Our DFT code, r²SCAN single point (20 atoms, 36 k-points): 19 s on 4 vCPUs (AMD EPYC).", "Our DFT code, HSE06 single point with band energies (20 atoms, 36 k-points, bands at 6 k-points): 3.0 min on 16 vCPUs (AMD EPYC).", "Our DFT code, r²SCAN single point with band energies (20 atoms, 64 k-points, bands at 4 k-points): 29 s on 4 vCPUs (AMD EPYC).", "Our DFT code, r²SCAN DFPT Γ-point phonons, permittivity and Born charges with their ground state (20 atoms, 60 k-points, further k-points of its own for the field's response): 63 s on 16 vCPUs (AMD EPYC).", "pydefect, finite-size charge corrections, 18 runs: 2 to 4 s each on 4 vCPUs, summing to 42 s.", "Its runs, timed or not, include those on the perfect crystal, and the semilocal search for the defect's structures."]}}